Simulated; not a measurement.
{"formula": "La2IrPt3Ga4", "space_group": "P-4m2", "property": "optical response and colour of a metal", "method": {"name": "r²SCAN", "program": "dft", "known_error": "In our tests on 21 metals, its reflectance near 633 nm missed the measured one by 4 percentage points in the median, but by 19 to 28 in copper, TiN and AuAl₂, and in an earlier test by 38 in VN."}, "notes": ["The spectrum is that of independent particles, without local fields or spin–orbit coupling. The free electrons' damping isn't calculated, but taken as 0.1 eV. The transitions between bands are smeared by 0.1 eV, and their lifetimes, which would smooth peaks and dips, are left out.", "A reflectance is a flat surface's at normal incidence, and the colour is that of its mirror reflection in daylight. They and ε are means over polarisations. The film is free-standing and has that mean ε, and the sunlight is AM1.5G. The sphere is far smaller than the wavelength, and a value for a range is a mean over photon energy.", "r²SCAN misplaces the f levels of La, so the transitions from or to them are unreliable.", "The lowest plasmon is taken as the first energy at which ε₁ rises through zero with an ε₂ under 2, or under 5 if that zero is sharp. The strongest peak of energy loss can lie far higher. Over 8 eV ε₁ often grazes zero, so the plasmon can be many eV wide, and another zero could have counted. Its energy hasn't been tested against measurement."], "structure": {"cell": {"a": 4.294, "c": 10.446}, "sites": [["La", "2g", 0, 0.5, 0.2491], ["Ir", "1a", 0, 0, 0], ["Pt", "1b", 0.5, 0.5, 0], ["Pt", "2g", 0, 0.5, 0.6327], ["Ga", "1c", 0.5, 0.5, 0.5], ["Ga", "1d", 0, 0, 0.5], ["Ga", "2g", 0, 0.5, 0.8734]], "relaxed_in": "r²SCAN", "starting_structure": "a calculated one from the Alexandria database"}, "values": {"unscreened_plasma_energy_of_free_electrons_eV": 4.06, "least_unscreened_plasma_energy_over_polarisations_eV": 2.9, "polarisation_of_plasmon_and_onset": "across c", "lowest_plasmon_eV": 13.51, "interband_onset_eV": null, "reflectance_percent": {"450 nm": 49, "550 nm": 52, "633 nm": 52, "650 nm": 53}, "permittivity_at_633_nm": {"ε1": -1.9, "ε2": 16}, "interband_ε2": {"0.5 eV": 52, "0.75 eV": 54, "1 eV": 43, "1.25 eV": 30, "1.5 eV": 20, "2 eV": 15, "3 eV": 9.3, "5 eV": 8.0}, "plasmonic_quality_−ε1/ε2_at_633_nm": 0.12, "colour_CIELAB": {"L*": 77, "a*": -1, "b*": 3, "C*": 3}, "sunlight_absorbed_by_an_opaque_piece_percent": 41, "daylight_through_a_10_nm_film_percent": 28, "width_of_hyperbolic_range_eV": 0.0, "absorption_of_a_small_sphere_in_water_um2_per_um3": {"400 to 700 nm": 20, "700 to 1350 nm": 5.5}, "mean_interband_ε2_from_800_to_2500_nm": 39}, "ground_state": {"method": "r²SCAN", "program": "dft", "energy_above_hull_meV_per_atom": 0, "magnetic_order": "none"}, "notes_on_the_results": {"notes": ["The free electrons' plasma energy is 4.06 eV (4.5 across c and 2.9 along c). The plasmon is given for light polarised across c, where the crystal conducts best. That polarisation's ε₁ first rises through zero at 2.07 eV, but with an ε₂ of 16 that is too damped to count as a plasmon. The lowest zero that is sharp, or has little loss, is the plasmon at 13.51 eV.", "For light polarised across c, the ε₂ of the transitions between bands is already over 1 at 0.3 eV, the lowest energy that is looked at, so no onset is given. A clear window, in which it stays under 1 just above the plasmon, is looked for only where the plasmon lies under 5 eV.", "The absorption of a small sphere of it in water has no strong, clear peak between 0.5 and 5 eV, but rises to 57 μm² per μm³ by 5 eV. The sphere's plasmon needs ε₁ near −3.5 and a small ε₂.", "From 3.87 eV to 5.23 eV, ε₁ is negative for one polarisation and positive for another, and that is the widest of several such stretches. But to count as hyperbolic it has to be larger in size than ε₂ in both, and no such range is 0.05 eV wide. Within that stretch it comes nearest at 4.44 eV, where ε is −0.64 + 7.7i across c and 1.1 + 9.4i along c."]}, "run_times": {"this_property": ["r²SCAN single point with independent-particle optics (10 atoms, 294 k-points, 147-point k-mesh for the optics, 176 bands, k·p interpolation between the k-points): 67 s on 4 vCPUs (AMD EPYC)."]}}